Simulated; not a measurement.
{"reaction": "WCp2H2 + H2O → WCpH2(OH) + CpH", "what": "Exchange of Cp in bis(cyclopentadienyl)dihydridotungsten with H2O, in the gas", "ligands": {"Cp": "cyclopentadienyl", "OH": "hydroxo"}, "about": "Each species is calculated as one uncharged molecule in vacuum, in its lowest form found, whatever its form in a real solid, liquid or vapour. Molecules are chosen to fill series, and some have never been made.", "series": ["Exchange of Cp in WCp2H2 with a co-reactant, in the gas"], "method": {"program": "The DFT code, in Gaussian basis sets, with all electrons and scalar relativity (X2C).", "structures": "Shapes, conformers and spins were searched with the learned potential OrbMol-v2. The lowest few of each spin were then relaxed in PBE0-D3(BJ), which also gave the harmonic vibrations. That used x2c-TZVPPall on C and H, and the energies' basis on other atoms.", "energies": "Single points on those structures, each with a search for lower electronic states, in x2c-TZVPPall (quadruple zeta from K on) with added diffuse functions, and with no counterpoise correction. Open shells are unrestricted, and so is a singlet where that lowers it. Each species has the spin that is lowest in ωB97M-V, which is the main method. ωB97M(2) is a double hybrid. Its second-order term can fail badly for a partly filled d shell, above all in the first row.", "CCSD(T)": "On restricted Hartree–Fock orbitals, in x2c-TZVPPall, plus MP2's change on going to x2c-QZVPPall with added diffuse functions. Hf to Hg instead have cc-pwCVTZ-PP and cc-pwCVQZ-PP, with core potentials. The valence is correlated, with any shells just under it, and the rest is frozen. It isn't extrapolated to a complete basis.", "thermal_terms": "An ideal gas at 1 bar, of rigid rotors with PBE0-D3(BJ)'s unscaled harmonic vibrations. The entropy of modes under about 100 cm⁻¹ is damped by Grimme's formula. Only one conformer counts, so entropies and free energies of floppy molecules are rough. All the methods share these terms, and the spin–orbit shift.", "charges_and_bond_orders": "Intrinsic charges and spin populations come from the DFT code's own form of intrinsic atomic orbitals, and bond orders are Wiberg–Mayer indices in similar orbitals.", "spin_orbit_coupling": "Its shift is that of self-consistent two-component PBE0, in a triple-zeta basis with spin–orbit core potentials on heavy atoms. A light degenerate radical has its first-order lowering instead, and a free F, Cl or Br atom has its hydride's shift plus that lowering (an atom's from the DFT code's built-in PBE atom)."}, "check_against_measurements": "This reaction counts as unchecked, as the check had too few cases like it. On 30 measured exchange enthalpies (nearly all the mean, per ligand, of replacing all of a centre's halides, methyls or hydrides with HF or water), ωB97M-V is off by a mean of 5 kJ/mol (11%), and passes the marks that were set beforehand.", "check_of_the_search": "Of 139 random reactions that were searched again, with 2.5 times the effort and other random starts, 0 of 263 species and 2 of 32 saddles came out over 4 kJ/mol lower. The largest fall in a barrier was 41 kJ/mol (13%). The reaction enthalpies moved by a mean of 0.1 kJ/mol (0.04%). That leaves out 1 whose repeat hadn't ended.", "products_less_reactants": {"enthalpy_at_298_K_kJ_per_mol": {"ωB97M-V": 146.0, "PBE0-D3(BJ)": 152.8, "r²SCAN-D4": 134.0, "ωB97M(2)": 174.0, "CCSD(T)": 155.3}, "agreement": "The 5 values agree on its sign. They span 40 kJ/mol, or 27% of ωB97M-V's.", "its_parts_kJ_per_mol": {"ωB97M-V electronic energy": 152.8, "spin–orbit shift": -0.9, "PBE0-D3(BJ) zero-point energy": -4.8, "heating to 298 K": -1.2}, "PBE0-D3(BJ)_entropy_at_298_K_J_per_mol_K": 56, "ωB97M-V_Gibbs_energy_at_1_bar_kJ_per_mol": {"298 K": 129, "500 K": 117, "700 K": 105}, "D3(BJ)_dispersion's_part_of_PBE0's_value_kJ_per_mol": 15.4}, "barrier": {"path": "One step, in the reactant's spin, in which one molecule of the co-reactant binds to the centre, and passes a hydrogen to the leaving ligand's donor atom. No other mechanism was searched, and one may be faster. Any complex of the two reactants isn't calculated here. Where a Lewis acid meets a base such as NH3 or H2O, the barrier from their complex can be higher by 100 kJ/mol or more.", "search": "It's the lowest found in 24 tries with the learned potential OrbMol-v2, refined in PBE0-D3(BJ). Only the potential's own saddle, which lies close by, was followed downhill to both sides.", "check_against_measurements": "This kind of step is unchecked, as the check had no such case. A check on 9 measured activation energies (of β-hydride elimination from alkyls of B, Al and Ga, and of the decay of SiH4, Si2H6 and GeH4) missed its marks, as only 5 gave a saddle in PBE0. With ωB97M-V added for such saddles, 9 of the same cases give one, and ωB97M-V is off by a mean of 10 kJ/mol (6.3%), and most on Si2H6, whose saddle lies under its products. Its changes between like molecules are 83% off, and too few are clear for a verdict.", "from_the_separate_reactants_to_the_saddle_without_tunnelling": {"enthalpy_at_298_K_kJ_per_mol": {"ωB97M-V": 179.4, "PBE0-D3(BJ)": 160.5, "r²SCAN-D4": 137.8, "ωB97M(2)": 180.4, "CCSD(T)": 177.1}, "agreement": "The 5 values agree on its sign. They span 43 kJ/mol, or 24% of ωB97M-V's.", "its_parts_kJ_per_mol": {"ωB97M-V electronic energy": 188.6, "spin–orbit shift": -0.4, "PBE0-D3(BJ) zero-point energy": -2.6, "heating to 298 K": -6.1}, "PBE0-D3(BJ)_entropy_at_298_K_J_per_mol_K": -152, "ωB97M-V_Gibbs_energy_at_1_bar_kJ_per_mol": {"298 K": 225, "500 K": 256, "700 K": 286}, "D3(BJ)_dispersion's_part_of_PBE0's_value_kJ_per_mol": -10.9}, "saddle_in_PBE0-D3(BJ)": {"imaginary_wavenumber_cm⁻¹": 1289, "breaking": [{"bond": "O–H", "length_Å": 1.253, "order": 0.39}, {"bond": "W–C", "length_Å": 3.001, "order": 0.06}], "forming": [{"bond": "C–H", "length_Å": 1.362, "order": 0.43}, {"bond": "W–O", "length_Å": 2.1, "order": 0.5}], "moving_hydrogen's_intrinsic_charge_e": 0.28, "centre's_intrinsic_charge_e": 0.93, "atoms_Å": "W 0.000 0.000 0.000; C -0.418 2.243 0.522; C -1.664 1.606 0.342; C -1.765 0.580 1.310; C -0.589 0.603 2.125; C 0.238 1.635 1.630; H -0.030 3.055 -0.069; H -2.379 1.816 -0.436; H -2.594 -0.101 1.418; H -0.384 -0.026 2.975; H 1.191 1.932 2.035; C 0.115 -2.671 -1.363; C -0.870 -2.956 -0.398; C -0.566 -2.337 0.816; C 0.788 -1.828 0.794; C 1.121 -1.836 -0.625; H 0.355 -3.347 -2.177; H -1.784 -3.504 -0.592; H -1.186 -2.405 1.700; H 1.460 -1.836 1.641; H 2.135 -1.721 -0.981; H 0.826 0.997 -1.111; H 1.572 0.332 0.468; O -0.989 -0.468 -1.792; H -0.622 -1.662 -1.903; H -0.563 0.002 -2.510"}}, "rates": {"method": "Transition-state theory for this one path, with no tunnelling or recrossing, for a free precursor molecule in 100 Pa of the co-reactant. It's capped where the step or its reverse would outrun the collisions of hard spheres 5 Å across. Where the two bind by over about 90 kJ/mol, most of the precursor can be held as their complex, and reacts more slowly than this. It's the forward rate alone, in the high-pressure limit, so a small molecule at a reactor's pressure can be far slower, and a surface far faster. The rates aren't checked against measurements, and an error of 10 kJ/mol changes one 8-fold at 300 °C. The methods share their entropies, whose error can be tenfold too, and isn't in the spread.", "200 °C": {"log10_of_the_rate_per_s": {"ωB97M-V": -17.8, "PBE0-D3(BJ)": -15.7, "r²SCAN-D4": -13.2, "ωB97M(2)": -17.9, "CCSD(T)": -17.5}, "spread_across_methods_in_powers_of_ten": 4.7, "in_ωB97M-V": {"set_by": "the saddle", "ΔH_kJ_per_mol": 179, "log10_of_the_prefactor_of_exp(−ΔH/RT)_per_s": 2.0}}, "300 °C": {"log10_of_the_rate_per_s": {"ωB97M-V": -14.2, "PBE0-D3(BJ)": -12.5, "r²SCAN-D4": -10.4, "ωB97M(2)": -14.3, "CCSD(T)": -14.0}, "spread_across_methods_in_powers_of_ten": 3.9, "in_ωB97M-V": {"set_by": "the saddle", "ΔH_kJ_per_mol": 179, "log10_of_the_prefactor_of_exp(−ΔH/RT)_per_s": 2.1}}, "400 °C": {"log10_of_the_rate_per_s": {"ωB97M-V": -11.7, "PBE0-D3(BJ)": -10.3, "r²SCAN-D4": -8.5, "ωB97M(2)": -11.8, "CCSD(T)": -11.6}, "spread_across_methods_in_powers_of_ten": 3.3, "in_ωB97M-V": {"set_by": "the saddle", "ΔH_kJ_per_mol": 180, "log10_of_the_prefactor_of_exp(−ΔH/RT)_per_s": 2.2}}}, "species": [{"species": "WCp2H2", "name": "bis(cyclopentadienyl)dihydridotungsten", "formula": "C10H12W", "spin": "singlet", "spins_tried": ["singlet", "triplet"], "starts_relaxed": {"by the learned potential": 38, "by DFT, until clearly higher": 2}, "in_PBE0-D3(BJ)": {"bonds_to_the_centre": [{"ligand": "Cp", "count": 2, "binds": "by 5 of its 5 possible donor atoms", "distances_Å": {"W–C": [2.216, 2.259, 2.26, 2.33, 2.33]}, "sum_of_those_bonds'_orders": 1.82, "ligand's_intrinsic_charge_e": -0.22}, {"ligand": "H", "count": 2, "distances_Å": {"W–H": 1.693}, "bond_order": 0.76, "relaxed_force_constant_N_per_m": 229, "ligand's_intrinsic_charge_e": -0.13}], "angles_degrees": {"Cp–W–Cp": [152], "Cp–W–H": [101], "H–W–H": [78]}, "centre's_charge_e": {"intrinsic": 0.7, "Bader": 1.53}, "dipole_moment_D": 1.36, "highest_filled_level_eV": -4.78, "orbital_gap_eV": 4.49, "zero_point_energy_kJ_per_mol": 487.9, "entropy_at_298_K_J_per_mol_K": 390, "strongest_harmonic_infrared_bands_[cm⁻¹,km/mol]": [[779, 34], [828, 71], [1015, 25], [1989, 41], [2004, 69]], "atoms_Å": "W 0.000 0.000 0.000; C -0.547 2.259 -0.166; C -1.721 1.460 -0.118; C -1.719 0.795 1.151; C -0.530 1.168 1.860; C 0.173 2.083 1.030; H -0.239 2.870 -0.998; H -2.497 1.430 -0.864; H -2.502 0.159 1.529; H -0.255 0.880 2.860; H 1.122 2.536 1.263; C 0.582 -1.743 -1.433; C -0.809 -1.774 -1.143; C -0.933 -1.992 0.268; C 0.380 -2.064 0.837; C 1.301 -1.918 -0.235; H 1.015 -1.574 -2.404; H -1.607 -1.724 -1.863; H -1.858 -2.127 0.804; H 0.632 -2.269 1.864; H 2.374 -1.905 -0.142; H 0.541 0.621 -1.479; H 1.623 0.355 0.325"}}, {"species": "H2O", "name": "water", "formula": "H2O", "smiles": "O", "spin": "singlet"}, {"species": "WCpH2(OH)", "name": "(cyclopentadienyl)dihydrido(hydroxo)tungsten", "formula": "C5H8OW", "spin": "singlet", "spins_tried": ["singlet", "triplet"], "starts_relaxed": {"by the learned potential": 66, "by DFT, until clearly higher": 2}, "in_PBE0-D3(BJ)": {"bonds_to_the_centre": [{"ligand": "Cp", "count": 1, "binds": "by 5 of its 5 possible donor atoms", "distances_Å": {"W–C": [2.147, 2.216, 2.216, 2.37, 2.371]}, "sum_of_those_bonds'_orders": 2.15, "ligand's_intrinsic_charge_e": -0.27}, {"ligand": "H", "count": 2, "distances_Å": {"W–H": 1.682}, "bond_order": 0.84, "relaxed_force_constant_N_per_m": 238, "ligand's_intrinsic_charge_e": -0.15}, {"ligand": "OH", "count": 1, "distances_Å": {"W–O": 1.845}, "bond_order": 1.03, "relaxed_force_constant_N_per_m": 423, "ligand's_intrinsic_charge_e": -0.3}], "angles_degrees": {"Cp–W–H": [97], "Cp–W–O": [157], "H–W–H": [85], "H–W–O": [100]}, "centre's_charge_e": {"intrinsic": 0.88, "Bader": 1.72}, "dipole_moment_D": 1.04, "highest_filled_level_eV": -5.07, "orbital_gap_eV": 4.18, "zero_point_energy_kJ_per_mol": 296.1, "entropy_at_298_K_J_per_mol_K": 361, "strongest_harmonic_infrared_bands_[cm⁻¹,km/mol]": [[324, 94], [724, 111], [903, 79], [2045, 93], [3964, 250]], "atoms_Å": "W 0.000 0.000 0.000; C -0.375 -0.282 -2.166; C -1.694 -0.134 -1.652; C -1.939 -1.152 -0.728; C -0.782 -1.976 -0.629; C 0.194 -1.462 -1.560; H 0.074 0.330 -2.931; H -2.367 0.675 -1.886; H -2.831 -1.257 -0.133; H -0.695 -2.868 -0.031; H 1.142 -1.914 -1.808; H -1.147 -0.174 1.217; H -0.750 1.479 -0.282; O 1.444 0.563 1.002; H 1.679 1.153 1.714"}}, {"species": "CpH", "name": "cyclopentadiene", "formula": "C5H6", "smiles": "C1=CCC=C1", "spin": "singlet"}], "run_times": ["search over shapes, conformers and spins, with the learned potential OrbMol-v2, 4 runs (3 to 23 atoms): 13 to 224 s each on 4 vCPUs (AMD EPYC, Intel Xeon).", "PBE0-D3(BJ) relaxations and vibrations, in the DFT code (23 atoms): 264 s on 16 vCPUs (AMD EPYC).", "single points in four functionals, with PBE0's charges and bond orders, in the DFT code, 2 runs (23 to 26 atoms): 144 to 474 s each on 16 vCPUs (AMD EPYC).", "PBE0-D3(BJ) relaxations and vibrations, in the DFT code, 2 runs (3 to 11 atoms): 7 to 23 s each on 4 vCPUs (AMD EPYC).", "single points in four functionals, with PBE0's charges and bond orders, in the DFT code, 2 runs (3 to 11 atoms): 13 to 40 s each on 4 vCPUs (AMD EPYC).", "PBE0-D3(BJ) relaxations and vibrations, in the DFT code (15 atoms): 358 s on 8 vCPUs (AMD EPYC).", "single points in four functionals, with PBE0's charges and bond orders, in the DFT code (15 atoms): 447 s on 8 vCPUs (AMD EPYC).", "PBE0 single points without and with spin–orbit coupling, in the DFT code, 3 runs (15 to 26 atoms): 15 to 44 s each on 8 vCPUs (AMD EPYC).", "CCSD(T) in a triple-zeta basis, and MP2 in a quadruple-zeta one, in the DFT code, 2 runs (23 to 26 atoms): 39 to 62 s each on one H200.", "PBE0 single points without and with spin–orbit coupling, in the DFT code, 2 runs (3 to 11 atoms): 3 to 6 s each on 4 vCPUs (AMD EPYC).", "CCSD(T) in a triple-zeta basis, and MP2 in a quadruple-zeta one, in the DFT code (3 atoms): 3 s on 4 vCPUs (AMD EPYC).", "CCSD(T) in a triple-zeta basis, and MP2 in a quadruple-zeta one, in the DFT code (15 atoms): 357 s on 16 vCPUs (AMD EPYC).", "CCSD(T) in a triple-zeta basis, and MP2 in a quadruple-zeta one, in the DFT code (11 atoms): 24 s on 8 vCPUs (AMD EPYC).", "search for the saddle point, with the learned potential OrbMol-v2 (26 atoms): 391 s on 4 vCPUs (Intel Xeon).", "PBE0-D3(BJ) saddle search and vibrations, in the DFT code (26 atoms): 235 s on 16 vCPUs (AMD EPYC)."]}